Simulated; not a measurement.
{"formula": "CsAuO2", "space_group": "Cmcm", "property": "Bader charges", "method": {"name": "r²SCAN, with Bader's analysis of the density", "program": "our DFT code", "known_error": "In our tests on over 100 crystals, our DFT code's and VASP's mean charges of an element differed by 0.01 e in the median, and by about 0.3 e at most, in perchlorates, where our DFT code's match a calculation with all the electrons."}, "notes": ["A Bader charge is not an oxidation state: in a salt it's usually smaller, and in an alloy it also counts how the atoms share the space.", "Our own script averages the atoms' charges, and gives any maximum of the density on a bond between two like atoms of a non-metal or metalloid to those atoms.", "The values leave out spin–orbit coupling.", "The remaining notes are on the crystal's structure and ground state.", "In our tests on compounds of Rh, Ir, Pd, Pt or Au with oxygen or a halogen, the gap in r²SCAN was typically 30 to 50% narrower than HSE06's, which may itself be too wide."], "values": {"mean_charges_e": {"Cs": 0.88, "Au": 1.06, "O": -0.97}, "mean_basin_volumes_Å3": {"Cs": 36.8, "Au": 22.5, "O": 15.8}}, "structure": {"cell": {"a": 5.172, "b": 12.608, "c": 6.054}, "sites": [["Cs", "4c", 0, 0.1932, 0.25], ["Au", "4c", 0, 0.4978, 0.25], ["O", "8f", 0, 0.3953, 0.5044]], "relaxed_in": "r²SCAN", "starting_structure": "a calculated one from the Materials Project"}, "ground_state": {"method": "r²SCAN", "program": "our DFT code", "energy_above_hull_meV_per_atom": 0, "magnetic_order": "none"}, "notes_on_the_results": {"notes": ["The basins leave out 8% of the cell, where the density is under 0.001 electrons per bohr³."]}, "run_times": {"this_property": ["Our DFT code, r²SCAN single point with Bader charges (8 atoms, 200 k-points): 15 s on 4 vCPUs (Intel Xeon)."]}}